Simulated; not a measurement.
{"formula": "Al17O21N3", "space_group": "P1", "property": "point defect", "of": {"defect": "Si on Al's site", "site": ["Al", "1a", 0.6521, 0.6619, 0.6833]}, "method": {"name": "HSE06 supercell at one k-point, with the atoms held where r²SCAN left them after a search in PBEsol, and corrected for its size", "program": "VASP 6.6.1, with our DFT code for the band gap and the permittivities, and pydefect 0.10.1 for the correction"}, "notes": ["Charges from +1 to −1 were calculated, in a supercell of 82 atoms whose images lie 9.6 Å apart. There, at one mean-value k-point, away from Γ, VASP relaxed 13 defect structures with PBEsol, and then, with r²SCAN, the best at each charge that the defect held. A relaxation stops, often at its first step in the second functional, once it is predicted to gain under 4 meV more in the first or 8 meV in the second, and that gain is counted. One that runs out of steps may have up to 50 meV left. The size correction (after Kumagai and Oba) uses a static permittivity of 8.9 to 9.5 by axis. Of three sites it is on the one that is lowest at a charge of +1, by 0.06 and 0.91 eV in PBEsol. Its other charges were started only there, and on another site its levels may differ. Of the 17 sites that Al has, only three were calculated.", "Only the nearest neighbours are listed, so longer bonds may be left out.", "The remaining notes are on the crystal's structure and ground state.", "The gap in r²SCAN is typically 20 to 30% too narrow, by our tests."], "caution": "Some of these results are doubtful; see the notes after them.", "structure": {"cell": {"a": 5.656, "b": 7.923, "c": 9.643, "alpha": 66.24, "beta": 73, "gamma": 89.6}, "sites": [["Al", "1a", 0, 0, 0], ["Al", "1a", 0.0035, 0.9971, 0.5058], ["Al", "1a", 0.0824, 0.7012, 0.8335], ["Al", "1a", 0.1705, 0.1707, 0.6706], ["Al", "1a", 0.1809, 0.6571, 0.1637], ["Al", "1a", 0.2632, 0.6252, 0.5082], ["Al", "1a", 0.3358, 0.3366, 0.8489], ["Al", "1a", 0.3517, 0.3309, 0.3306], ["Al", "1a", 0.419, 0.0327, 0.1677], ["Al", "1a", 0.5026, 0.9963, 0.5072], ["Al", "1a", 0.5951, 0.9652, 0.8413], ["Al", "1a", 0.6521, 0.6619, 0.6833], ["Al", "1a", 0.6692, 0.6589, 0.1627], ["Al", "1a", 0.744, 0.3687, 0.505], ["Al", "1a", 0.8243, 0.3295, 0.8465], ["Al", "1a", 0.8287, 0.8228, 0.3447], ["Al", "1a", 0.9233, 0.294, 0.1779], ["O", "1a", 0.0096, 0.2475, 0.0021], ["O", "1a", 0.0145, 0.2391, 0.5029], ["O", "1a", 0.1456, 0.904, 0.1723], ["O", "1a", 0.1682, 0.4164, 0.1891], ["O", "1a", 0.1678, 0.4046, 0.6833], ["O", "1a", 0.1694, 0.9242, 0.6612], ["O", "1a", 0.3206, 0.089, 0.843], ["O", "1a", 0.3272, 0.0814, 0.3427], ["O", "1a", 0.338, 0.5754, 0.8327], ["O", "1a", 0.3429, 0.5828, 0.3256], ["O", "1a", 0.4944, 0.7577, 0.0202], ["O", "1a", 0.504, 0.2407, 0.9958], ["O", "1a", 0.6619, 0.4175, 0.6837], ["O", "1a", 0.6679, 0.4205, 0.1813], ["O", "1a", 0.6804, 0.9111, 0.6662], ["O", "1a", 0.6897, 0.9046, 0.1726], ["O", "1a", 0.8415, 0.0676, 0.3468], ["O", "1a", 0.8399, 0.5764, 0.8219], ["O", "1a", 0.8477, 0.5951, 0.326], ["O", "1a", 0.9982, 0.7589, 0.5003], ["O", "1a", 1.0001, 0.7455, 0.0138], ["N", "1a", 0.4823, 0.2355, 0.5063], ["N", "1a", 0.5239, 0.7585, 0.506], ["N", "1a", 0.8615, 0.0944, 0.8359]], "relaxed_in": "r²SCAN", "starting_structure": "a calculated one from the Materials Project"}, "values": {"host_band_gap_eV": 5.87, "stable_charges": null, "transition_levels": [{"charges": "+1/-1", "above_valence_band_eV": null, "below_conduction_band_eV": null}]}, "ground_state": {"method": "r²SCAN", "program": "our DFT code", "energy_above_hull_meV_per_atom": 52, "magnetic_order": "none"}, "notes_on_the_results": {"notes": ["VASP then ran HSE06 on three of the defect's structures and on the perfect cell, with the atoms held. Those are the states that were stable in r²SCAN or might become so, and the hybrid hasn't tested any other charge. The valence-band top is the perfect cell's highest level, moved by r²SCAN's step from its k-point to the true top, and the gap of 5.9 eV is HSE06's by our DFT code.", "As the Fermi level rises through the gap, the defect's charge seems to go from +1 to −1. (+1/−1) isn't settled: at a charge of 0, the study in r²SCAN, with self-interaction taken out, traps its electron, and the hybrid binds it less than that study does, and by under 0.6 eV if at all, on a structure from that study. Whatever that state's energy, the charges +1 and −1 cross 5.60 eV above the valence-band top and 0.27 eV below the conduction-band bottom, so the donor level is at least that deep. The charge of −1 may not be stable at all, since the state at a charge of 0 may lie lower.", "Counting from the valence-band top, the study from r²SCAN's energies, in the same gap, has (+1/0) at 5.37 eV. That study's energy at a charge of 0 isn't plain r²SCAN's, whose self-interaction tends to spread a carrier. The trapped electron's energy is taken from its orbital, as calculated in the same structure without that carrier. Not all of that study's levels are settled.", "At a charge of +1, it has 5 O at 1.76 to 2.03 Å and 1 N at 1.81 Å, where Al had 5 O at 1.85 to 2.11 Å and 1 N at 1.92 Å. At a charge of −1, it has 3 O at 1.71 to 1.87 Å and 1 N at 1.91 Å, where Al had 5 O at 1.85 to 2.11 Å and 1 N at 1.92 Å (of which 2 O are now 2.77 to 3.01 Å away), and lies 0.8 Å off the site.", "With self-interaction taken out, the study in r²SCAN traps an electron 0.49 eV from the conduction-band bottom, at a charge of 0. Methods can differ by half an eV or more on such a carrier, even on one structure.", "These further numbers aren't settled. A state at a charge of 0 isn't counted, since a carrier is bound less than in r²SCAN with its self-interaction taken out. If it is counted, then by HSE06's own states, at +1, 0 and −1, (+1/0) lies 0.38 eV inside the conduction band.", "No starting structure put a second electron into the first one's distortion, so a state with two may lie lower than any here, which would deepen its level or add one.", "HSE06 often makes so wide a gap too narrow, by a few tenths of an eV or, in the widest, by over 2 eV, so levels may lie further from one edge or both than is given, and one just inside the true gap may be missed."], "on_the_method": {"known_error": "Twenty donors' levels were 0.13 eV from measured ones on average, but the eight deeper than 0.1 eV were 0.3 off and the worst 1.2."}}, "run_times": {"this_property": ["Our DFT code, r²SCAN single point (41 atoms, 36 k-points): 31 s on 4 vCPUs (Intel Xeon 6975P-C).", "Our DFT code, HSE06 single point with band energies (41 atoms, 16 k-points, bands at 2 k-points): 3.2 min on 16 vCPUs (AMD EPYC).", "Our DFT code, r²SCAN single point with band energies (41 atoms, 54 k-points, bands at 4 k-points): 38 s on 4 vCPUs (AMD EPYC 9R45).", "Our DFT code, r²SCAN DFPT Γ-point phonons, permittivity and Born charges with their ground state (41 atoms, 36 k-points, further k-points of its own for the field's response): 2.4 min on 16 vCPUs (AMD EPYC).", "pydefect, finite-size charge corrections, 17 runs: 2 to 4 s each on 4 vCPUs, summing to 42 s.", "Its runs, timed or not, include those on the perfect crystal, and the semilocal search for the defect's structures."]}}